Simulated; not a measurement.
{"formula": "K2PuCl5", "space_group": "Pnma", "property": "magnetic ground state among collinear orders", "method": {"name": "r²SCAN+U (U = 1 eV on Pu)", "program": "dft", "known_error": "Our tests don't give its error for the magnetic order of a compound of Np or Pu, and it can choose the wrong order, or give one to a crystal that really has none."}, "notes": ["The moments are spins alone, and a site's is that within a sphere whose radius is about 0.4 of its atom's shortest bond.", "The values with spin–orbit coupling rest on a further run, with no atom moved and the spins started along c. All the others leave it out. A small change in an actinide's spin doesn't show that the coupling matters little.", "The moments on plutonium are the spins alone, without the orbital moment, which opposes the spin and is usually as large or larger. The real moments on plutonium, and their order, may be quite different, or they may vanish. With five 5f electrons plutonium's real moment is about 1 μB at most, and with six it is zero, so a larger spin here doesn't mean a larger real moment.", "With spin–orbit coupling a gap in r²SCAN+U is usually too narrow, so it needn't be nearer the real one than the gap without."], "caution": "Some of these results are doubtful; see the notes after them.", "values": {"magnetic_order": "ferromagnetic", "kind_of_order_is_decided_in_this_method": false, "net_moment_μB_per_formula_unit": 5.0, "magnetisation_T": 0.26, "site_moments_μB": {"Pu": 4.73}, "with_spin_orbit": {"sizes_of_spin_moments_μB": {"Pu": 4.58}, "net_spin_moment_μB_per_formula_unit": 4.86}, "without_it_on_the_same_k_points": {"sizes_of_spin_moments_μB": {"Pu": 4.73}, "net_spin_moment_μB_per_formula_unit": 5.0}, "list_of_orders": [{"order": "parallel spins", "energy_meV_per_magnetic_atom": 0}, {"order": "spins opposed in none of the Pu–Pu pairs at 4.54 Å and half at 6.98 Å", "energy_meV_per_magnetic_atom": 0.0}, {"order": "spins opposed in half of the Pu–Pu pairs at 4.54 Å and none at 6.98 Å", "energy_meV_per_magnetic_atom": 0.1}, {"order": "spins opposed in none of the Pu–Pu pairs at 4.54 Å and all at 6.98 Å", "energy_meV_per_magnetic_atom": 0.2}, {"order": "spins opposed in all of the Pu–Pu pairs at 4.54 Å and half at 6.98 Å", "energy_meV_per_magnetic_atom": 0.3}]}, "structure": {"cell": {"a": 12.727, "b": 8.798, "c": 7.958}, "sites": [["K", "8d", 0.1705, 0.0049, 0.0523], ["Pu", "4c", 0.0035, 0.25, 0.5698], ["Cl", "4c", 0.0078, 0.25, 0.9233], ["Cl", "4c", 0.1814, 0.25, 0.3731], ["Cl", "4c", 0.2947, 0.25, 0.8368], ["Cl", "8d", 0.0785, 0.5404, 0.6668]], "relaxed_in": "r²SCAN+U (U = 1 eV on Pu)", "starting_structure": "a measured one from the Crystallography Open Database"}, "ground_state": {"method": "r²SCAN+U", "program": "dft", "energy_above_hull_meV_per_atom": 0}, "notes_on_the_results": {"notes": ["By their coarse meshes of k-points, the list's energies can be several meV off.", "The lowest orders that were compared lie within 1 meV per magnetic atom of each other, so in this method the crystal would order only below about 10 K, if at all, unless other pairs of spins couple more strongly.", "The magnetic order is undecided, since the lowest states are too close to rank with confidence. One of them has opposed spins and no net moment, and the values are for another.", "This is the lowest state found from nine collinear starts. The list's distances and energies, per Pu, are from rougher runs with fewer k-points, on the structure relaxed from parallel spins. In the rougher runs, an opposed order at +0.5 meV per Pu has a gap in r²SCAN+U that is 0.11 eV wider than parallel spins'. The list leaves out further states, from +0.2 up.", "The electrons with a U may settle in several states, and this is the lowest that a search found in this cell.", "The ground state's band edges weren't searched for again with spin–orbit coupling, so its gap with that may be too wide."]}}